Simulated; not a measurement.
{"formula": "SmFe2Ge2", "space_group": "I4/mmm", "property": "magnetic moments under pressure", "method": {"name": "r²SCAN, from cells of slightly less and more volume with the shape and atoms relaxed, at 0 K", "program": "our DFT code", "known_error": "In our tests of r²SCAN on three strongly magnetic metals, the net moment's fall with pressure was within 12% of the measured one in two of them, but three times too small in YFe₂, and in 29 crystals whose d ln m/d ln V was 1 or more, another meta-GGA found no magnetic order in half, and typically differed by a factor of two in the rest; none of those tests used our PAW files with 4f in the core."}, "notes": ["The remaining notes are on the crystal's structure and ground state.", "Sm is calculated as trivalent, with its 4f electrons held in the core, so their moment and levels are left out. Its PAW file is pslibrary's, regenerated with an added f projector that was set by agreement with VASP.", "r²SCAN can give a metal moments that are too large, or that the real one lacks, and can choose the wrong order."], "structure": {"cell": {"a": 3.968, "c": 10.902}, "sites": [["Sm", "2a", 0, 0, 0], ["Fe", "4d", 0, 0.5, 0.25], ["Ge", "4e", 0, 0, 0.3838]], "relaxed_in": "r²SCAN", "starting_structure": "a calculated one from the Materials Project"}, "values": {"log_moment_slope_with_log_volume": 0.63, "hydrostatic_bulk_modulus_GPa": 110}, "ground_state": {"method": "r²SCAN", "program": "our DFT code", "energy_above_hull_meV_per_atom": 0, "magnetic_order_without_4f_moments": "ferromagnetic"}, "notes_on_the_results": {"notes": ["With 2% less and more volume (steps of 0.02 in ln V), and the shape and atoms relaxed, in the same magnetic order, the pressure changes by +2.29 and −2.09 GPa, which is a bulk modulus of 110 GPa. Each 1% of volume changes a by 0.33% and c by 0.34%.", "The integral of the spin density's size, which is 1.26 μB per atom, changes by −1.27% when squeezed and by +1.26% when stretched, so d ln m/d ln V is 0.63. The net moment changes by −0.057 and +0.059 μB per formula unit."]}, "run_times": {"this_property": ["Our DFT code, r²SCAN relaxation in a fixed cell, 5 runs (5 atoms, 972 k-points, spin-polarised): from 8 s (1 step) to 14 s (3 steps) on 16 vCPUs (AMD EPYC), summing to 58 s."]}}